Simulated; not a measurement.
{"formula": "Fe3Co", "space_group": "Cmme", "property": "orbital make-up of the electronic states", "method": {"name": "r²SCAN, with Löwdin's projections of the states", "program": "our DFT code", "known_error": "In our tests on 61 crystals, our DFT code and VASP agreed within 0.05 eV on a centre and 1 point on a share nine times in ten, but another choice of orbitals often changes a share by 10 to 60% of itself, and typically moves a centre by 0.1 eV, or by 0.3 for an early metal's d and 0.7 for a metal's p."}, "notes": ["Our DFT code projects the states on free atoms' orbitals, made orthogonal by Löwdin's method, and our own script averages over energy, so counts and shares are approximate.", "A shell's centre is the mean energy of the middle 80% of its filled states, over all its element's atoms, and its marks are the means around their 10% and 90% points. Its count includes its share of the bonds, so a formally empty shell has one too.", "Energies are from the Fermi level, and states are counted down to −12 eV. A shell may have gaps between its marks, so its centre is a mean and needn't be a level. Weight in a distant band can pull a mark far out, and the centre too.", "Densities of states are of both spins, and are converged to about 5%, except beside narrow peaks and in dips. Those at the Fermi level are averaged over about 0.1 eV, so beside a steep edge they take in its tail.", "The rest of the states lies in shells that aren't named, such as most elements' outer s, or in no orbital, as between the atoms. Most metals' empty p shells aren't projected on, so their neighbours' counts and shares take in part of that weight.", "The remaining notes are on the crystal's structure and ground state.", "r²SCAN puts the magnetic metals Cr, Fe and Co too low in energy beside many of their compounds, so one that has been made can seem unstable, most of all where that element is among its competing phases.", "r²SCAN can give a metal moments that are too large, or that the real one lacks, and can choose the wrong order."], "caution": "The crystal's structure or ground state is in some doubt; see the notes after the results.", "values": {"filled_shells": {"Fe 3d": {"electrons_per_atom": 6.8, "centre_eV": -2.43, "lower_mark_eV": -4.6, "upper_mark_eV": -0.8}, "Co 3d": {"electrons_per_atom": 7.7, "centre_eV": -3.18, "lower_mark_eV": -5.2, "upper_mark_eV": -1.4}}, "states_at_the_fermi_level_per_eV_per_atom": 0.6, "mean_states_per_eV_per_atom_in_ranges_from_the_fermi_level": {"−1.5 to 0 eV": 1.18, "−0.3 to 0 eV": 0.64, "0 to 0.3 eV": 0.65, "0 to 1.5 eV": 0.68}, "shares_at_the_fermi_level_percent": {"Fe 3d": 66, "Co 3d": 20, "the rest": 13}, "states_at_the_fermi_level_per_eV_per_atom_of_its_element": {"Fe 3d": 0.53, "Co 3d": 0.49}}, "structure": {"cell": {"a": 2.847, "b": 4.037, "c": 16.075}, "sites": [["Fe", "4g", 0, 0.25, 0.0633], ["Fe", "4g", 0, 0.25, 0.3161], ["Fe", "4g", 0, 0.25, 0.8107], ["Co", "4g", 0, 0.25, 0.5615]], "relaxed_in": "r²SCAN", "starting_structure": "a calculated one from the Alexandria database"}, "ground_state": {"method": "r²SCAN", "program": "our DFT code", "energy_above_hull_meV_per_atom": 88, "magnetic_order": "ferromagnetic"}, "notes_on_the_results": {"notes": ["Within 1.5 eV of the Fermi level the density of states, per eV and atom and averaged over about 0.1 eV, is highest (1.74) at the lower end of that range. Within 1.5 eV of the Fermi level it is lowest (0.58) at +0.80 eV.", "The remaining notes are on the crystal's structure and ground state.", "Another structure of this formula, one from the Materials Project in space group P4/mmm, lies 83 meV per atom below the crystal."]}, "run_times": {"this_property": ["Our DFT code, r²SCAN single point with density of states (8 atoms, 675 k-points, 3,136-point k-mesh for the density of states, spin-polarised): 61 s on 16 vCPUs (AMD EPYC)."]}}